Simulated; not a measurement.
{"formula": "Pd3Cu4Au2", "space_group": "C2/m", "property": "optical response and colour of a metal", "method": {"name": "r²SCAN", "program": "dft", "known_error": "In our tests on 21 metals, its reflectance near 633 nm missed the measured one by 4 percentage points in the median, but by 19 to 28 in copper, TiN and AuAl₂, and in an earlier test by 38 in VN."}, "notes": ["The spectrum is that of independent particles, without local fields or spin–orbit coupling. The free electrons' damping isn't calculated, but taken as 0.1 eV. The transitions between bands are smeared by 0.1 eV, and their lifetimes, which would smooth peaks and dips, are left out.", "A reflectance is a flat surface's at normal incidence, and the colour is that of its mirror reflection in daylight. They and ε are means over polarisations. The film is free-standing and has that mean ε, and the sunlight is AM1.5G. The sphere is far smaller than the wavelength, and a value for a range is a mean over photon energy.", "r²SCAN puts the filled d bands of Cu and Au too high, so any transitions from them begin too low, in a true metal by some tenths of an eV.", "The lowest plasmon is taken as the first energy at which ε₁ rises through zero with an ε₂ under 2, or under 5 if that zero is sharp."], "values": {"unscreened_plasma_energy_of_free_electrons_eV": 5.88, "least_unscreened_plasma_energy_over_polarisations_eV": 5.14, "polarisation_of_plasmon_and_onset": "in the direction in which the crystal conducts best", "lowest_plasmon_eV": null, "interband_onset_eV": null, "reflectance_percent": {"450 nm": 55, "550 nm": 60, "633 nm": 64, "650 nm": 64}, "permittivity_at_633_nm": {"ε1": -9.1, "ε2": 17}, "interband_ε2": {"0.5 eV": 48, "0.75 eV": 42, "1 eV": 30, "1.25 eV": 25, "1.5 eV": 22, "2 eV": 16, "3 eV": 9.4, "5 eV": 5.1}, "plasmonic_quality_−ε1/ε2_at_633_nm": 0.55, "colour_CIELAB": {"L*": 82, "a*": 0, "b*": 5, "C*": 5}, "sunlight_absorbed_by_an_opaque_piece_percent": 33, "daylight_through_a_10_nm_film_percent": 28, "width_of_hyperbolic_range_eV": 0.0, "absorption_of_a_small_sphere_in_water_um2_per_um3": {"400 to 700 nm": 21, "700 to 1350 nm": 4.7}, "mean_interband_ε2_from_800_to_2500_nm": 32}, "structure": {"cell": {"a": 8.241, "b": 3.927, "c": 8.028, "beta": 103.88}, "sites": [["Pd", "2a", 0, 0, 0], ["Pd", "4i", 0.3359, 0, 0.4363], ["Cu", "4i", 0.0037, 0, 0.3381], ["Cu", "4i", 0.335, 0, 0.1106], ["Au", "4i", 0.3314, 0, 0.7819]], "relaxed_in": "r²SCAN", "starting_structure": "a calculated one from the Alexandria database"}, "ground_state": {"method": "r²SCAN", "program": "dft", "energy_above_hull_meV_per_atom": 12, "magnetic_order": "none"}, "notes_on_the_results": {"notes": ["The free electrons' plasma energy is 5.88 eV (6.5 at 23° from c, 5.9 at 37° from a and 5.1 along b). The plasmon is given for light polarised in the direction in which the crystal conducts best. That polarisation's ε₁ first rises through zero at 6.92 eV, but with an ε₂ of 3.4 that is too damped to count as a plasmon. With such a loss a zero counts only if its width is under a fifth of its energy, and this one's width is more than that energy. That polarisation has no plasmon up to 24 eV.", "For light polarised in the direction in which the crystal conducts best, the ε₂ of the transitions between bands is already over 1 at 0.3 eV, the lowest energy that is looked at, so no onset is given.", "At 633 nm, depending on the polarisation, the reflectance runs from 62 to 65%, a contrast of 3 points.", "The absorption of a small sphere of it in water has no strong, clear peak between 0.5 and 5 eV, but rises to 87 μm² per μm³ by 5 eV. The sphere's plasmon needs ε₁ near −3.5 and a small ε₂.", "From 6.86 eV to 7.48 eV, ε₁ is negative for one polarisation and positive for another. But to count as hyperbolic it has to be larger in size than ε₂ in both, and no such range is 0.05 eV wide. Within that stretch it comes nearest at 7.09 eV, where ε is −0.15 + 3.2i at 49° from c and 0.16 + 3.4i at 35° from a."]}, "run_times": {"this_property": ["r²SCAN single point with independent-particle optics (9 atoms, 576 k-points, 144-point k-mesh for the optics, 141 bands, k·p interpolation between the k-points): 58 s on 16 vCPUs (AMD EPYC)."]}}